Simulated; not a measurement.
{"formula": "Hf5Rh4Pd", "space_group": "P4/mmm", "property": "optical response and colour of a metal", "method": {"name": "r²SCAN", "program": "dft", "known_error": "In our tests on 21 metals, its reflectance near 633 nm missed the measured one by 4 percentage points in the median, but by 19 to 28 in copper, TiN and AuAl₂, and in an earlier test by 38 in VN."}, "notes": ["The spectrum is that of independent particles, without local fields or spin–orbit coupling. The free electrons' damping isn't calculated, but taken as 0.1 eV. The transitions between bands are smeared by 0.1 eV, and their lifetimes, which would smooth peaks and dips, are left out.", "A reflectance is a flat surface's at normal incidence, and the colour is that of its mirror reflection in daylight. They and ε are means over polarisations. The film is free-standing and has that mean ε, and the sunlight is AM1.5G. The sphere is far smaller than the wavelength, and a value for a range is a mean over photon energy. The dip is the lowest clear local minimum from 390 to 750 nm, and its place is only rough.", "The lowest plasmon is taken as the first energy at which ε₁ rises through zero with an ε₂ under 2, or under 5 if that zero is sharp. The strongest peak of energy loss can lie far higher. Over 8 eV ε₁ often grazes zero, so the plasmon can be many eV wide, and another zero could have counted. Its energy hasn't been tested against measurement."], "values": {"unscreened_plasma_energy_of_free_electrons_eV": 5.83, "least_unscreened_plasma_energy_over_polarisations_eV": 3.62, "polarisation_of_plasmon_and_onset": "across c", "lowest_plasmon_eV": 12.14, "interband_onset_eV": null, "reflectance_percent": {"450 nm": 27, "550 nm": 43, "633 nm": 65, "650 nm": 66}, "permittivity_at_633_nm": {"ε1": -7.8, "ε2": 7.8}, "dip_in_reflectance": {"wavelength_nm": 490, "reflectance_percent": 25}, "interband_ε2": {"0.5 eV": 88, "0.75 eV": 44, "1 eV": 18, "1.25 eV": 12, "1.5 eV": 11, "2 eV": 6.7, "3 eV": 6.8, "5 eV": 13}, "plasmonic_quality_−ε1/ε2_at_633_nm": 1.0, "colour_CIELAB": {"L*": 73, "a*": 17, "b*": 24, "C*": 29}, "sunlight_absorbed_by_an_opaque_piece_percent": 36, "daylight_through_a_10_nm_film_percent": 56, "width_of_hyperbolic_range_eV": 0.0, "absorption_of_a_small_sphere_in_water_um2_per_um3": {"400 to 700 nm": 24, "700 to 1350 nm": 5.2}, "mean_interband_ε2_from_800_to_2500_nm": 30}, "structure": {"cell": {"a": 3.266, "c": 16.33}, "sites": [["Hf", "1a", 0, 0, 0], ["Hf", "2g", 0, 0, 0.1972], ["Hf", "2g", 0, 0, 0.3952], ["Rh", "2h", 0.5, 0.5, 0.0972], ["Rh", "2h", 0.5, 0.5, 0.2936], ["Pd", "1d", 0.5, 0.5, 0.5]], "relaxed_in": "r²SCAN", "starting_structure": "a calculated one from the Alexandria database"}, "ground_state": {"method": "r²SCAN", "program": "dft", "energy_above_hull_meV_per_atom": 68, "magnetic_order": "none"}, "notes_on_the_results": {"notes": ["The free electrons' plasma energy is 5.83 eV (6.7 across c and 3.6 along c). The plasmon is given for light polarised across c, where the crystal conducts best. That polarisation's ε₁ first rises through zero at 2.36 eV, but with an ε₂ of 4.9 that is too damped to count as a plasmon. With such a loss a zero counts only if its width is under a fifth of its energy, and this one's width is 0.62 eV. The lowest zero that is sharp, or has little loss, is the plasmon at 12.14 eV. By axis, the lowest plasmons are: none under 8 eV (a zero at 2.36 eV is too damped) across c and 2.40 eV along c.", "Up to 8 eV, the mean ε₂ of the transitions between bands has a local peak of 18 at 4.4 eV. For light polarised across c, the ε₂ of the transitions between bands is already over 1 at 0.3 eV, the lowest energy that is looked at, so no onset is given. A clear window, in which it stays under 1 just above the plasmon, is looked for only where the plasmon lies under 5 eV.", "At 633 nm, depending on the polarisation, it reflects 64% across c and 68% along c, a contrast of 4 points.", "Between 0.5 and 5 eV, a small sphere of it in water absorbs with its most prominent peak at 2.23 eV, where its cross-section for each volume is 45 μm² per μm³ and ε is −3.4 + 5.0i for the polarisation that absorbs most. The sphere's plasmon needs ε₁ near −3.5 and a small ε₂."]}, "run_times": {"this_property": ["r²SCAN single point with independent-particle optics (10 atoms, 507 k-points, 215 bands, k·p interpolation between the k-points): 5.3 min on 4 vCPUs (Intel Xeon)."]}}